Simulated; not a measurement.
{"formula": "HfV2O7", "space_group": "Pa-3", "property": "point defect", "of": {"defect": "Mo on V's site"}, "method": {"name": "DD-RSH-CAM supercell at one k-point, with the atoms held where r²SCAN left them after a search in PBEsol, and corrected for its size", "program": "Our DFT code for the hybrid's energies, with VASP 6.6.1 for the search and the defect's orbitals, our DFT code for the band gap and the permittivities, and pydefect 0.10.1 for the correction", "known_error": "Seventeen donors' levels were 0.19 eV from measured ones on average, but the six deeper than 0.1 eV were 0.4 off and the worst 1.7. Those checks against measurement, and any on this hybrid's levels in the notes, took its energies from VASP, and weren't repeated with our DFT code's, which are used here."}, "notes": ["Charges from +1 to −1 were calculated, in a supercell of 80 atoms whose images lie 12.6 Å apart. There, at one mean-value k-point, away from Γ, VASP relaxed ten defect structures with PBEsol, and then, with r²SCAN, the best at each charge that the defect held. A relaxation stops, often at its first step in the second functional, once it is predicted to gain under 4 meV more in the first or 8 meV in the second, and that gain is counted. One that runs out of steps may have up to 50 meV left. The size correction (after Kumagai and Oba) uses a static permittivity of 14.4.", "Only the nearest neighbours are listed, so longer bonds may be left out.", "The remaining notes are on the crystal's structure and ground state.", "In our tests on thirteen oxides of pentavalent V, the gap in r²SCAN was from 13% narrower than the measured one to 30% wider, and more often wider."], "caution": "Some of these results are doubtful; see the notes after them.", "structure": {"cell": {"a": 8.874}, "sites": [["Hf", "4a", 0, 0, 0], ["V", "8c", 0.3854, 0.3854, 0.3854], ["O", "4b", 0.5, 0.5, 0.5], ["O", "24d", 0.0634, 0.7039, 0.4078]], "relaxed_in": "r²SCAN", "starting_structure": "a calculated one from the Materials Project"}, "values": {"host_band_gap_eV": 6.08, "stable_charges": [1, 0], "further_charges_may_be_stable": true, "transition_levels": [{"charges": "+1/0", "above_valence_band_eV": 3.91, "below_conduction_band_eV": 2.17}]}, "ground_state": {"method": "r²SCAN", "program": "our DFT code", "energy_above_hull_meV_per_atom": 0, "magnetic_order": "none"}, "notes_on_the_results": {"notes": ["VASP then ran DD-RSH-CAM on three of the defect's structures and on the perfect cell, with the atoms held. Those are the states that were stable in r²SCAN or might become so, with any other spin that lay lowest in PBEsol but that neither of the two could hold, and the hybrid hasn't tested any other charge. The valence-band top is the perfect cell's highest level, moved by r²SCAN's step from its k-point to the true top, and the gap of 6.1 eV is DD-RSH-CAM's by our DFT code. These values leave out spin–orbit coupling, which hardly changes the ground state's gap. DD-RSH-CAM's share of exact exchange falls from 100% at short range to 26% at long range, which is the inverse of the crystal's electronic permittivity, and is half way between at 0.4 Å. Where a band edge is made of d levels whose shell isn't full, DD-RSH-CAM's gap can be far too wide: by 1 to 3 eV in the monoxides from MnO to NiO (Liu et al., 2020, J. Phys.: Condens. Matter 32, 015502). In our tests it is 0.7 eV too wide in TiO₂, whose shell is empty, and in LiCoO₂, whose cobalt has no moment, it is 6.5 eV where HSE06 gives 4.2. Our DFT code then ran each of VASP's DD-RSH-CAM supercells again, with its own PAW files, starting from VASP's spins, and sought no other spin. The hybrid's energies and forces, the potentials for its size corrections and the perfect cell's levels are all our DFT code's. VASP's runs give only the shapes and heights of the defect's orbitals, which decide whether a state counts, and the atoms' shares of the spin.", "As the Fermi level rises through the gap, the defect's charge goes from +1 to 0. (+1/0) lies 3.91 eV above the valence-band top and 2.17 eV below the conduction-band bottom. No negative state was found to be stable in the gap (but no starting structure put a second electron into the first one's distortion).", "Counting from the valence-band top, the study from r²SCAN's energies, in HSE06's gap of 4.1 eV, has (+1/0) at 3.41 eV. That puts (+1/0) 0.73 eV below HSE06's conduction-band bottom. That study's energy at a charge of 0 isn't plain r²SCAN's, whose self-interaction tends to spread a carrier. The trapped electron's energy is taken from its orbital, as calculated in the same structure without that carrier. That study's figures are by VASP.", "At a charge of +1, it has 4 O at 1.74 to 1.80 Å, where V had 4 O at 1.68 to 1.76 Å. At a charge of 0, with one unpaired electron and 86% of the atoms' spin on one V, it has 4 O at 1.76 Å, where V had 4 O at 1.68 to 1.76 Å.", "At a charge of 0, DD-RSH-CAM leaves a force of 2.5 eV/Å, net of any in the perfect cell, on an atom, so that state might gain up to some tenths of an eV by relaxing. With self-interaction taken out, the study in r²SCAN traps an electron 0.73 eV from the conduction-band bottom, at a charge of 0. Methods can differ by half an eV or more on such a carrier, even on one structure.", "Where Mo has a partly filled d or f shell, its levels are less sure, since its structures and spins come from semilocal functionals, and a hybrid too can misplace such a shell. At a charge of −1 the extra electrons spread widely from each of the search's usual starting structures that settled in PBEsol, whose conduction band lies too low. So four distorted starting structures were relaxed again at a k-point where that band lies 0.12 eV higher. None gave a settled structure with those electrons localised in the gap. A DX centre isn't ruled out."]}, "run_times": {"this_property": ["Our DFT code, r²SCAN DFPT permittivity and Born charges with their ground state (40 atoms, 3×3×3 k-mesh, further k-points of its own for the field's response): 38 s on 16 vCPUs (AMD EPYC).", "Our DFT code, RPA@r²SCAN dielectric matrix at one q-point with its ground state (40 atoms, 1 k-point, 2,915 empty bands, 100 eV screening cutoff): 3.0 min on 16 vCPUs (AMD EPYC).", "Our DFT code, DD-RSH-CAM single point (40 atoms, 3×3×3 k-mesh): 5.0 min on 16 vCPUs (AMD EPYC).", "Our DFT code, DD-RSH-CAM's screened stand-in single point with band energies (40 atoms, 3×3×3 k-mesh, bands at 1 k-point): 3.9 min on 32 vCPUs (AMD EPYC).", "Our DFT code, HSE06 single point with band energies (40 atoms, 3×3×3 k-mesh, bands at 1 k-point): 2.8 min on 32 vCPUs (AMD EPYC).", "Our DFT code, r²SCAN single point with band energies (40 atoms, 32 k-points, bands at 4 k-points): 17 s on 4 vCPUs (AMD EPYC 9R45).", "Our DFT code, r²SCAN DFPT Γ-point phonons, permittivity and Born charges with their ground state (40 atoms, 3×3×3 k-mesh, further k-points of its own for the field's response): 12 min on 4 vCPUs (Intel Xeon Platinum 8259CL).", "pydefect, finite-size charge corrections, 16 runs: 2 to 3 s each on 4 vCPUs (AMD EPYC), summing to 38 s.", "pydefect, finite-size charge corrections: 3 s on 16 vCPUs (AMD EPYC).", "Our DFT code, DD-RSH-CAM single point of a supercell, 4 runs (80 atoms, 1 k-point): from 7.9 min to 53 min (spin-polarised) on 4 vCPUs (Intel Xeon), summing to 1.8 h.", "Its runs, timed or not, include those on the perfect crystal, and the semilocal search for the defect's structures."]}}